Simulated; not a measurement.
{"formula": "Ca2Mg5P3N2", "space_group": "I4/mmm", "property": "orbital make-up of the electronic states", "method": {"name": "r²SCAN, with Löwdin's projections of the states", "program": "our DFT code", "known_error": "In our tests on 61 crystals, our DFT code and VASP agreed within 0.05 eV on a centre and 1 point on a share nine times in ten, but another choice of orbitals often changes a share by 10 to 60% of itself, and typically moves a centre by 0.1 eV, or by 0.3 for an early metal's d and 0.7 for a metal's p."}, "notes": ["Our DFT code projects the states on free atoms' orbitals, made orthogonal by Löwdin's method, and our own script averages over energy, so counts and shares are approximate.", "A shell's centre is the mean energy of the middle 80% of its filled states, over all its element's atoms, and its marks are the means around their 10% and 90% points. Its count includes its share of the bonds, so a formally empty shell has one too.", "What a shell has below the lowest energy that is counted, as in the 2s bands of N, O and F, is left out, so its count can be short.", "Energies are from the Fermi level, and states are counted down to −12 eV. A shell may have gaps between its marks, so its centre is a mean and needn't be a level. Weight in a distant band can pull a mark far out, and the centre too.", "Densities of states are of both spins, and are converged to about 5%, except beside narrow peaks and in dips. Those at the Fermi level are averaged over about 0.1 eV, so beside a steep edge they take in its tail.", "The rest of the states lies in shells that aren't named, such as most elements' outer s, or in no orbital, as between the atoms. Most metals' empty p shells aren't projected on, so their neighbours' counts and shares take in part of that weight.", "The empty d shell of Ca is projected on for the shares, and not for the counts.", "The d shell of Ca is wide enough to take in part of the neighbours' states, so its weight at the Fermi level can be too high."], "values": {"filled_shells": {"P 3p": {"electrons_per_atom": 4.9, "centre_eV": -1.38, "lower_mark_eV": -3.6, "upper_mark_eV": -0.2}, "N 2p": {"electrons_per_atom": 5.0, "centre_eV": -2.23, "lower_mark_eV": -3.9, "upper_mark_eV": -0.5}}, "states_at_the_fermi_level_per_eV_per_atom": 0.34, "mean_states_per_eV_per_atom_in_ranges_from_the_fermi_level": {"−1.5 to 0 eV": 0.73, "−0.3 to 0 eV": 0.8, "0 to 0.3 eV": 0.22, "0 to 1.5 eV": 0.056}, "shares_at_the_fermi_level_percent": {"P 3p": 66, "N 2p": 25, "Ca 3d": 6, "the rest": 4}, "states_at_the_fermi_level_per_eV_per_atom_of_its_element": {"Ca 3d": 0.11, "P 3p": 0.9, "N 2p": 0.51}}, "structure": {"cell": {"a": 4.161, "c": 23.164}, "sites": [["Ca", "4e", 0, 0, 0.1961], ["Mg", "2a", 0, 0, 0], ["Mg", "8g", 0, 0.5, 0.0922], ["P", "2b", 0, 0, 0.5], ["P", "4e", 0, 0, 0.3251], ["N", "4e", 0, 0, 0.089]], "relaxed_in": "r²SCAN", "starting_structure": "a calculated one from the Alexandria database"}, "ground_state": {"method": "r²SCAN", "program": "our DFT code", "energy_above_hull_meV_per_atom": 98, "magnetic_order": "none"}, "notes_on_the_results": {"notes": ["Within 1.5 eV of the Fermi level the density of states, per eV and atom and averaged over about 0.1 eV, is highest (1.15) at −0.30 eV. It stays above half of that from −1.53 to −0.08 eV, which reaches beyond those 1.5 eV. Within 1.5 eV of the Fermi level it is lowest (0.000) at +1.20 eV."]}, "run_times": {"this_property": ["Our DFT code, r²SCAN single point with density of states, 2 runs (12 atoms, 9×9×9 k-mesh, 16×16×16 k-mesh for the density of states): 25 to 28 s each on 16 vCPUs (AMD EPYC).", "Of these, the runs added for the analysis of the shells (methods run: r²SCAN) used 7.5 vCPU-minutes.", "Of these, the runs added for the analysis of the Fermi level (methods run: r²SCAN) used 6.7 vCPU-minutes.", "A calculation may also rest on runs that weren't added for it."]}}